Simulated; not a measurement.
{"formula": "Al2Te5", "space_group": "I4/m", "property": "electronic permittivity and Born charges", "method": {"name": "HSE06 perturbation theory, with the ions held, on the structure from r²SCAN+rVV10", "program": "dft", "known_error": "In our tests of HSE06 on 19 crystals without moments, the electronic permittivity was typically 2% from the measured one, and at worst 35% too low."}, "notes": ["The indices and the reflectance, at normal incidence, hold well below the gap and above the vibrations, and the polarisability is by Clausius and Mossotti's relation. A single permittivity is a mean over directions, and the single index and the reflectance follow from the mean electronic permittivity. The principal indices are listed lowest first, and the birefringence is their spread.", "Tensors have x along a and y in the plane of a and b, and a Born tensor is that of the atom at its site's listed position, with a row for each direction of the field. An element's sites are numbered in the structure's order.", "The structure's stability wasn't tested in HSE06.", "The values leave out spin–orbit coupling.", "The remaining notes are on the crystal's structure and ground state.", "The gap in r²SCAN+rVV10 is typically 20 to 30% too narrow, by our tests.", "With spin–orbit coupling a gap in r²SCAN+rVV10 is usually too narrow, so it needn't be nearer the real one than the gap without."], "caution": "Some of these results are doubtful; see the notes after them.", "structure": {"cell": {"a": 8.051, "c": 6.874}, "sites": [["Al", "4d", 0, 0.5, 0.25], ["Te", "2a", 0, 0, 0], ["Te", "8h", 0.1827, 0.3299, 0]], "relaxed_in": "r²SCAN+rVV10", "starting_structure": "a calculated one from the Alexandria database"}, "values": {"electronic_permittivity": 10.9, "refractive_index": 3.3, "principal_refractive_indices": [2.76, 3.546, 3.546], "birefringence": 0.785, "reflectance_below_the_gap": 0.287, "electronic_polarisability_Å3_per_formula_unit": 40.8, "electronic_permittivity_tensor": [[12.6, 0, 0], [0, 12.6, 0], [0, 0, 7.62]], "born_charges_e": [{"site": "Al", "mean": 2.72, "tensor": [[2.46, 1.43, 0], [-1.43, 2.46, 0], [0, 0, 3.25]]}, {"site": "Te1", "mean": 3.62, "tensor": [[5.84, -1.1, 0], [1.1, 5.84, 0], [0, 0, -0.84]]}, {"site": "Te2", "mean": -2.27, "tensor": [[-1.34, -0.37, 0], [0.51, -4.04, 0], [0, 0, -1.41]]}]}, "ground_state": {"method": "r²SCAN+rVV10", "program": "dft", "energy_above_hull_meV_per_atom": 0, "magnetic_order": "none"}, "notes_on_the_results": {"notes": ["Where the gap without exact exchange is narrow or closed, as it is here, HSE06's electronic permittivity can be far off."]}, "run_times": {"this_property": ["HSE06 single point (7 atoms, 3×3×3 k-mesh): 10 s on 16 vCPUs (Intel Xeon).", "HSE06 DFPT permittivity and Born charges with their ground state (7 atoms, 3×3×3 k-mesh, further k-points of its own for the field's response): 49 s on 16 vCPUs (AMD EPYC).", "Together these used 16 vCPU-minutes."]}}